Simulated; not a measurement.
{"formula": "Cu4TiSe4", "space_group": "I-42m", "property": "phonon spectrum", "method": {"name": "harmonic phonons by finite displacements in r²SCAN", "program": "The DFT code for the forces and phonopy 4.13 for the interpolation, with our own scripts for the force constants and sums", "known_error": "In our tests of r²SCAN on insulators without moments, the highest optical frequency at Γ, without any longitudinal shift, was typically 1.3% from the measured one (91 crystals) and the entropy at 298 K 1.2% (62), with nine in ten within about 6 and 4%, but one soft polar mode was 30% too low."}, "notes": ["The force constants are from frozen waves at 4 distinct wavevectors, on a superlattice that is at least 11 Å across.", "The LO–TO splitting is from Born charges and ε∞ found by perturbation theory with r²SCAN.", "The optical frequencies at Γ are without the shift of the longitudinal modes.", "The sums over the modes are given whether or not the crystal survives to each temperature, and leave out anharmonicity and thermal expansion.", "An instability between the calculated wavevectors could be missed, as could a weak one to a uniform strain.", "The Debye temperature is that of a Debye spectrum with the same mean frequency, and can lie far from the usual one, which rests on the sound waves.", "The dispersion's lines are in the reciprocal axes of the conventional cell, and run from Γ up to the wave that doubles the primitive cell. A point with * is interpolated, which is least sure for the lowest branches, and can make a real mode imaginary. At ζ = 0 the longitudinal modes have their shift for that direction.", "Wavevectors q are in the reciprocal axes of the conventional cell.", "The remaining notes are on the crystal's structure and ground state.", "r²SCAN puts Cu's and Ag's filled d levels too high, so such a compound's gap is typically 0.6 to 1.1 eV too narrow, and can close."], "structure": {"cell": {"a": 5.627, "c": 11.209}, "sites": [["Cu", "4c", 0, 0.5, 0], ["Cu", "4e", 0, 0, 0.2472], ["Ti", "2a", 0, 0, 0], ["Se", "8i", 0.2506, 0.2506, 0.375]], "relaxed_in": "r²SCAN", "starting_structure": "a calculated one, made by putting other elements into a structure from the Materials Project or the Crystallography Open Database and relaxing it with the learned potential PET-OMat"}, "values": {"has_imaginary_modes": false, "highest_frequency_cm-1": 341, "optical_frequencies_at_gamma_cm-1": [68, 68, 78, 96, 96, 109, 135, 139, 139, 156, 156, 164, 164, 180, 182, 184, 184, 184, 187, 187, 244, 331, 331, 331], "highest_longitudinal_frequency_at_gamma_cm-1": 339, "frequencies_at_zone_boundary_cm-1": {"q = (1/2, 1/2, 0)": [43, 46, 55, 69, 76, 79, 96, 103, 114, 120, 130, 145, 161, 168, 168, 176, 179, 179, 181, 183, 184, 187, 189, 244, 334, 341, 341], "q = (0, 0, 1)": [50, 50, 63, 63, 70, 84, 91, 91, 116, 121, 139, 139, 162, 162, 166, 170, 178, 179, 179, 180, 188, 189, 189, 233, 332, 332, 340], "q = (1/2, 0, 1/2)": [51, 52, 67, 69, 77, 89, 95, 102, 104, 126, 131, 137, 159, 165, 166, 173, 177, 180, 181, 182, 183, 189, 191, 238, 332, 335, 337]}, "dispersion_cm-1": {"(ζ, 0, 0)": {"ζ = 0": [0, 0, 0, 68, 68, 78, 96, 97, 109, 135, 139, 139, 156, 158, 164, 164, 180, 183, 184, 184, 184, 187, 187, 244, 331, 331, 339], "ζ = 1/2*": [47, 57, 68, 73, 73, 85, 93, 102, 107, 127, 128, 139, 160, 164, 165, 172, 178, 180, 181, 182, 183, 189, 191, 238, 332, 336, 337], "ζ = 1": [50, 50, 63, 63, 70, 84, 91, 91, 116, 121, 139, 139, 162, 162, 166, 170, 178, 179, 179, 180, 188, 189, 189, 233, 332, 332, 340]}, "(ζ, ζ, 0)": {"ζ = 0": [0, 0, 0, 68, 68, 78, 96, 97, 109, 135, 139, 139, 156, 158, 164, 164, 180, 183, 184, 184, 184, 187, 187, 244, 331, 331, 339], "ζ = 1/4*": [41, 47, 58, 69, 70, 81, 95, 101, 103, 126, 134, 144, 158, 163, 164, 172, 176, 181, 181, 183, 185, 188, 190, 243, 333, 336, 337], "ζ = 1/2": [43, 46, 55, 69, 76, 79, 96, 103, 114, 120, 130, 145, 161, 168, 168, 176, 179, 179, 181, 183, 184, 187, 189, 244, 334, 341, 341]}, "(0, 0, ζ)": {"ζ = 0": [0, 0, 0, 68, 68, 78, 96, 96, 109, 135, 139, 139, 156, 156, 164, 165, 182, 183, 184, 184, 184, 187, 187, 244, 331, 331, 339], "ζ = 1/2*": [34, 34, 58, 66, 66, 74, 94, 94, 109, 133, 139, 139, 159, 159, 164, 166, 180, 181, 181, 181, 186, 188, 188, 239, 332, 332, 340], "ζ = 1": [50, 50, 63, 63, 70, 84, 91, 91, 116, 121, 139, 139, 162, 162, 166, 170, 178, 179, 179, 180, 188, 189, 189, 233, 332, 332, 340]}}, "density_of_states": {"bin_width_cm-1": 20, "percent_of_modes": [0, 1, 8, 11, 8, 7, 9, 4, 19, 20, 0, 2, 2, 0, 0, 0, 11, 0]}, "mean_frequency_cm-1": 158, "mean_frequency_by_element_cm-1": {"Cu": 125, "Ti": 277, "Se": 162}, "debye_temperature_of_the_mean_frequency_K": 304, "widest_gap_cm-1": 87, "branch_groups": [{"branches": 12, "range_cm-1": [0, 145], "kinetic_energy_percent": {"Cu": 67, "Se": 31}}, {"branches": 11, "range_cm-1": [156, 191], "kinetic_energy_percent": {"Se": 59, "Cu": 34}}, {"branches": 1, "range_cm-1": [233, 244], "kinetic_energy_percent": {"Se": 92}}, {"branches": 3, "range_cm-1": [331, 341], "kinetic_energy_percent": {"Ti": 69, "Se": 28}}], "zero_point_energy_meV_per_atom": 29.4, "vibrational_free_energy_meV_per_atom": {"50 K": 29, "100 K": 24, "200 K": 3, "298 K": -29, "600 K": -170, "1000 K": -417}, "vibrational_entropy_J_per_K_mol_atoms": {"50 K": 4.5, "100 K": 13.1, "200 K": 26.7, "298 K": 35.8, "600 K": 52.7, "1000 K": 65.3}, "isochoric_heat_capacity_J_per_K_mol_atoms": {"50 K": 8.3, "100 K": 16.5, "200 K": 22.0, "298 K": 23.5, "600 K": 24.6, "1000 K": 24.8}, "isochoric_specific_heat_at_298_K_J_per_g_K": 0.343, "mean_on_site_force_constant_N_per_m": {"Cu": 68, "Ti": 240, "Se": 146}, "rms_displacement_along_one_axis_at_298_K_Å": {"Cu": 0.118, "Ti": 0.077, "Se": 0.096}, "rms_displacement_along_one_axis_at_0_K_Å": {"Cu": 0.051, "Ti": 0.04, "Se": 0.042}, "rms_displacement_by_axis_at_298_K_Å": {"Cu": {"c": 0.117, "perpendicular to c": 0.119}, "Ti": {"c": 0.078, "perpendicular to c": 0.076}, "Se": {"c": 0.097, "perpendicular to c": 0.095}}}, "ground_state": {"method": "r²SCAN", "program": "dft", "energy_above_hull_meV_per_atom": 0, "magnetic_order": "none"}, "notes_on_the_results": {"notes": ["The zone's boundary is listed only where a wave doubles the cell. The softest mode there has 50% of its kinetic energy on Cu and 50% on Se, and moves the atoms mostly perpendicular to c. Cu moves furthest."]}, "run_times": {"this_property": ["r²SCAN single point, 11 runs (9 atoms, 128 k-points): 17 to 42 s each on 4 vCPUs (AMD EPYC), summing to 6.8 min.", "r²SCAN single point, 29 runs (18 atoms, 64 k-points): 14 to 34 s each on 16 vCPUs, summing to 11 min.", "r²SCAN DFPT permittivity and Born charges with their ground state (9 atoms, 75 k-points, further k-points of its own for the field's response): 34 s on 4 vCPUs (AMD EPYC).", "phonopy, phonon spectrum and thermal properties from given force constants (9 atoms): 2 s on 4 vCPUs (AMD EPYC).", "phonopy, phonon density of states from given force constants (9 atoms): 3 s on 4 vCPUs (AMD EPYC).", "phonopy, phonon dispersion from given force constants (9 atoms): 2 s on 4 vCPUs (AMD EPYC).", "Together these used 3.3 vCPU-hours."]}}